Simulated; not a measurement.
{"formula": "Nb6Rh5Ir", "space_group": "Immm", "property": "Mössbauer parameters", "of": {"nucleus": "193Ir"}, "method": {"name": "r²SCAN", "program": "dft", "known_error": "These runs use's own PAW data, which differ from the ground state's."}, "notes": ["Spin–orbit coupling is left out, which can move the gradients at and beside Ir. In our tests it moved some heavy elements' by next to nothing, and Bi's in Bi₂Se₃ by over half."], "values": {"sites": {"Ir": {"isomer_shift_mm_per_s": 1.43, "quadrupole_splitting_mm_per_s": 0.49, "Vzz_1e21_V_per_m2": 3.16, "asymmetry": 0.17, "Vzz_axis": "along b"}}}, "structure": {"cell": {"a": 4.035, "b": 7.699, "c": 12.096}, "sites": [["Nb", "4g", 0, 0.2503, 0], ["Nb", "8l", 0, 0.2499, 0.3335], ["Rh", "2b", 0, 0.5, 0.5], ["Rh", "4i", 0, 0, 0.1668], ["Rh", "4j", 0.5, 0, 0.3327], ["Ir", "2c", 0.5, 0.5, 0]], "relaxed_in": "r²SCAN", "starting_structure": "a calculated one from the Alexandria database"}, "ground_state": {"method": "r²SCAN", "program": "dft", "energy_above_hull_meV_per_atom": 29, "magnetic_order": "none"}, "notes_on_the_results": {"notes": ["The parameters are for atoms at rest. Velocities are for the γ ray of 73 keV. The splitting has the sign of eQVzz, for the ground level's tabulated quadrupole moment Q of +751 mb (Stone, IAEA, INDC(NDS)-0833, 2021).", "At Ir, a coarser mesh of k-points changes the quadrupole splitting by 0.05 mm/s.", "By Löwdin's projections in the DFT code, Ir's d orbitals hold 7.89 electrons, and dxy + dx²−y² − (dxz + dyz)/2 − dz² is +0.05, with z along the axis of Vzz. These counts move charge from anions to cations, so they compare only between sites with like neighbours, and to about 0.03 electron. A positive imbalance makes Vzz more positive, but uneven p orbitals, which aren't counted, often outweigh it.", "The isomer shift is against Ir metal, from the density at the nucleus by a straight line that is fitted to the measured shifts of 7 sites. So few sites make the known error itself unsure, and five of them are complex ions, which we calculated in salts of our own choice."]}, "run_times": {"this_property": ["r²SCAN single point with electric field gradients (12 atoms, 1,080 k-points): 59 s on 4 vCPUs (Intel Xeon).", "r²SCAN single point with electric field gradients on a coarser k-mesh as a check (12 atoms, 540 k-points): 76 s on 4 vCPUs (Intel Xeon).", "r²SCAN single point (12 atoms, 540 k-points): 13 s on 16 vCPUs (AMD EPYC).", "Together these used 12 vCPU-minutes."]}}